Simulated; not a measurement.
{"formula": "HgCl", "space_group": "I4/mmm", "property": "an insulator's gap by self-consistent GW, with excitons in the screening", "method": {"name": "QSGW with the vertex, starting from the crystal as relaxed in r²SCAN+rVV10", "program": "VASP 6.6.1; our DFT code", "as_run": ["QSGW with the vertex, by VASP on top of our DFT code's G₀W₀, on the structure that r²SCAN+rVV10 relaxed in our DFT code, without spin–orbit coupling or phonons. Starting from HSE06, the levels and orbitals are iterated in both G and the screening, first plainly and then with the attraction between electrons and holes in the screening."], "by_quantity": ["band gap, least direct gap: QSGW with the vertex"], "in_general": "Quasiparticle self-consistent GW, with a vertex that adds the attraction between electrons and holes to its screening, and so removes most of plain QSGW's excess. A like method missed measured gaps by 0.3 eV on average over 101 crystals (Großmann and colleagues, 2025). Spin–orbit coupling and phonons, which both narrow gaps, are left out. Our DFT code calculates the first step and VASP the further cycles. Our own scripts extrapolate the first step in plane waves and k-points, add the cycles' change, corrected for their coarse mesh, and interpolate onto denser bands.", "caveats": ["The vertex's step is from 9 k-points, with 19 filled bands and 58 empty ones. The numerical error is about ±0.19 eV, its largest part from the vertex's bands and cycles."]}, "notes": ["QSGW with the vertex, by VASP on top of our DFT code's G₀W₀, on the structure that r²SCAN+rVV10 relaxed in our DFT code, without spin–orbit coupling or phonons. Starting from HSE06, the levels and orbitals are iterated in both G and the screening, first plainly and then with the attraction between electrons and holes in the screening.", "The attraction between electrons and holes makes the electrons screen more strongly, and that is what narrows the gap.", "Spin–orbit coupling on Hg can narrow the gap by tenths of an eV or more where its p or d states form a band edge, above all a degenerate one."], "values": {"band_gap_by_QSGW_with_the_vertex_in_eV": 4.05, "least_direct_gap_by_QSGW_with_the_vertex_in_eV": 4.47}, "structure": {"cell": {"a": 4.411, "c": 11.014}, "sites": [["Hg", "4e", 0, 0, 0.1161], ["Cl", "4e", 0, 0, 0.3389]], "relaxed_in": "r²SCAN+rVV10", "starting_structure": "a measured one from the Crystallography Open Database"}, "notes_on_the_results": {"notes": ["Band gap by QSGW with the vertex: 4.05 eV, indirect, from the zone-boundary point k = (0.5, 0, 0.5) to a point near k = (0, 0, 0.73). The least direct gap is 4.47 eV, at the zone-boundary point k = (0, 0, 1). Here k is in the reciprocal axes of the conventional cell.", "Between the two edge states HSE06 gives a gap of 3.31 eV, one step of GW from it gives 4.25, QSGW gives 4.55 and QSGW with the vertex gives 4.05."], "on_the_method": {"uncertainty_of_the_calculation": {"band gap": "0.19 eV"}}}, "run_times": {"this_calculation": ["Our DFT code, G₀W₀@HSE06 quasiparticle energies with their ground state, 2 runs (4 atoms, 270 bands, 100 eV screening cutoff): 2.5 min (32 k-points) and 6.5 min (4×4×4 k-mesh) on 4 vCPUs (Intel Xeon).", "Our DFT code, G₀W₀@r²SCAN quasiparticle energies with their ground state, 4 runs (4 atoms, 16 k-points): from 46 s (270 bands, 100 eV screening cutoff) to 11 min (1,047 bands, 260 eV screening cutoff) on 4 vCPUs (Intel Xeon), summing to 16 min.", "Our DFT code, r²SCAN+rVV10 single point with band energies, 2 runs (4 atoms, 75 k-points): 3 s (bands at 3 k-points) and 8 s (bands at 5 k-points) on 4 vCPUs (Intel Xeon)."]}}